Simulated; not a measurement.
{"film": "amorphous In–Zn oxide (In:Zn = 1:1)", "defect": "one H in an oxygen vacancy", "method": "Plane-wave PAW DFT in VASP 6.6.1, with the potentials In_d, Ga_d_GW, Zn, O and H, at 450 eV, in a periodic amorphous cell of about 72 metal atoms, made self-consistent at the one k-point (¼, ¼, ¼). Each run begins with a rough one in PBEsol, which in a charged cell gives a BRMIX warning, as it starts from neutral atoms. Every run is a single point at a structure that r²SCAN relaxed in our DFT code, in a cell that a learned potential had quenched. A defect's structure is a minimum from a search about one site. It needn't be the lowest there, nor its charge the stable one. The cell has one defect for about 100 O, and a uniform background cancels any charge. Its O are matched to the perfect film's by the least movement, which also names any vacant site, and a distance from the defect is from the nearest of that site and its H. r²SCAN and LAK are meta-GGAs, and HSE06 is a screened hybrid. A shift is a core electron's binding energy, as XPS sees it, less its element's mean in the perfect cell. An initial-state shift has no hole, and is that of the depth of r²SCAN's 1s level, for the metals too. A shift with the hole comes from the cost in total energy of taking an electron from one atom's O 1s, In 3d, Ga 2p or Zn 2p shell and out of the cell, while the valence electrons relax, without spin, and the atoms and the other core electrons are held. That cost less the 1s level's depth is set against its mean over eight O, or two atoms of that metal, drawn at random from the perfect cell, and the difference is added to the initial-state shift. A defect's cell is aligned with the perfect one on the levels of the half of the atoms that lie furthest from the defect. The atoms described are any hydroxyl's O, the nearest metal to any H on metal and, where electrons are trapped, the nearby metal or pair of metals whose spheres gain most s electrons in r²SCAN. Beside an H, those must also match the metals that hold the electrons in our DFT code. If that leaves no O or no metal, the most changed one is added, which is that within 4 Å whose 1s level the defect moves most, up or down. In, Ga and Zn count as bonded to O within 2.65, 2.35 and 2.5 Å, and to H within 2.45, 2.2 and 2.25, and H to O within 1.3.", "film's_making": "The film is modelled by 7 cubic, periodic and stoichiometric cells of 162 atoms, with no surface and no hydrogen of their own. A learned potential cooled each from a melt, at 10 K/ps from 1,900 to 700 K, at no pressure. 5 more of this film's cells were dropped for beginning to crystallise. r²SCAN relaxed the cells to zero pressure, though a cube keeps a shear stress of about 1 GPa, and aged them: it put a vacancy (neutral, and +2) or a proton at each O, or a hydride beside each metal atom, relaxed, undid that and relaxed again, and kept any form that was over 0.04 eV lower with no O–O or metal–metal bond. A wider search can still find lower ones. A sputtered or ALD film isn't made so, and its structure may differ.", "known_errors": "An initial-state shift can have the wrong sign beside a defect: in our first 450 or so defects, r²SCAN's hole added 0.4 to 1.0 eV at a hydroxyl, and took 0.3 to 1.0 eV from a metal with trapped electrons, 0.2 ± 0.1 from a hydride's metal and 0.1 ± 0.2 from an O beside a vacancy. Beside a charged defect that was alone, with no free carriers, the shifts would be roughly 0.2 eV higher for each positive charge and lower for each negative one, which can be 100% of them, and that isn't added. The few drawn atoms leave the zero of the shifts with a hole unsure by about 0.04 eV, or 8% of a shift of 0.5 eV. In five defects' cells, a cutoff of 600 eV or four k-points moved r²SCAN's shifts by at most 0.01 eV, or 2% of their mean size. Between gases, such shifts were within about 5% of those of PySCF with all electrons, though each metal had only two or three gases. No larger cell was tried, and no second code has repeated a film.", "lab_check": "Against hydroxyls' measured O 1s shifts in eight crystalline hydroxides and oxyhydroxides, r²SCAN's were 14% (0.16 eV) off on average, mostly too small, which passes our bar of 25%. LAK's and HSE06's were 12% off. In amorphous InGaZnO₄, ZnGa₂O₄ and ZnAl₂O₄, seven separations of O 1s from a metal's line, less the same in that metal's own oxide, were 92% (0.23 eV) off in r²SCAN, which misses that bar, though the sources themselves scatter by 0.1 to 0.3 eV. The shifts of metal–metal bonds in GaSe and InSe had the right sign and were 33% too small, but are too few for a test. No shift at a vacancy or a hydride was checked.", "series": "XPS shifts: single H atoms in oxygen vacancies in amorphous In–Zn oxide (In:Zn = 1:1)", "cell": {"name": "cell 6, site 148", "atoms_with_no_defect": "In36 Zn36 O90", "side_Å": 12.78, "film's_density_g/cm³": 6.32}, "charge": "−1", "hydrogen_is": "H on metal", "metals_about_the_vacant_site_in_the_perfect_film": "In2Zn2", "atoms_within_4_Å_of_the_defect_or_described_below,_by_their_numbers_in_this_cell,_xyz_in_Å": "the vacant site: -2.09 1.44 -3.17; H 161: 0.00 0.00 0.00; Zn 40: -2.38 1.00 -1.70; Zn 43: -0.48 -0.77 1.40; In 0: -3.72 1.48 -3.91; In 5: 0.89 1.46 -0.88; O 156: -0.59 0.54 -2.19; O 98: 1.10 1.34 1.64; O 105: -0.71 -2.38 0.23; In 32: -0.20 -1.62 -1.89; In 9: 0.15 1.00 -4.21; O 159: -0.53 2.86 -5.04; O 80: 1.95 -1.23 -1.70; O 114: -1.95 0.41 2.17; O 76: -3.41 -0.67 -4.82; In 11: -3.70 3.63 -1.65; O 85: -2.20 2.62 -0.27; Zn 69: -0.58 1.72 2.62; O 84: -3.63 2.42 -5.80; Zn 42: -1.22 4.44 -4.09; O 131: -2.08 4.61 -2.39; Zn 39: -2.65 -1.92 -0.11; Zn 58: -1.59 -1.26 -4.98; O 72: -0.92 0.30 -6.04; Zn 49: 2.04 -0.01 2.63; O 118: 0.39 -1.15 3.14; O 107: -3.48 -0.09 -0.42; O 122: -4.76 3.60 -3.51; Zn 62: -1.69 2.16 6.25; O 73: 1.25 2.41 -2.95; O 119: -5.41 0.34 -3.00; O 133: 3.02 1.45 -1.06; O 153: 0.75 3.46 -0.26; O 130: -2.36 -2.01 -2.08; O 78: 0.15 -1.29 -3.99; O 152: 3.42 -0.58 1.34; In 13: -4.41 -1.66 -3.10; In 3: -3.45 1.46 1.00", "about_this_form": ["Its H is bonded as at charge +1, and metals nearby trap the two further electrons. Except in Ga-rich films with no In, such forms nearly always lie over their site's form at +1 in HSE06, even with the Fermi level at the conduction edge."], "atoms": [{"line": "O 1s of atom 98", "is": "the most changed O within 4 Å", "neighbours_(and_how_many_O_each_metal_has)": "Zn at 1.92 Å (4 O), Zn at 1.98 Å (4 O), In at 2.12 Å (5 O), In at 2.53 Å (5 O)", "from_the_defect_Å": 2.38, "in_the_perfect_film": "Zn at 1.96 Å (4 O), Zn at 2.02 Å (4 O), In at 2.24 Å (5 O), In at 2.26 Å (6 O)", "moved_from_there_Å": 0.15, "initial-state_shift_in_r²SCAN_eV": -0.55, "of_which_the_change_from_the_perfect_film_eV": -0.47, "shift_with_the_hole_eV": {"r²SCAN": -0.53, "LAK": -0.54, "HSE06": -0.55}}, {"line": "Zn 2p of atom 43", "is": "the nearest metal to an H on metal", "neighbours": "O at 1.99, 2.01 and 2.03 Å; H at 1.66 Å; nearest metal Zn at 2.77 Å", "from_the_defect_Å": 1.66, "in_the_perfect_film": "O at 2.00, 2.02, 2.04 and 2.08 Å; nearest metal Zn at 2.76 Å", "moved_from_there_Å": 0.12, "initial-state_shift_in_r²SCAN_eV": 0.71, "of_which_the_change_from_the_perfect_film_eV": 0.31, "shift_with_the_hole_eV": {"r²SCAN": 0.38, "LAK": 0.34, "HSE06": 0.35}}, {"line": "In 3d of atom 0", "is": "a metal with a share of the trapped electrons", "neighbours": "O at 2.12, 2.23, 2.36 and 2.39 Å; nearest metal Zn at 2.63 Å", "from_the_defect_Å": 1.79, "in_the_perfect_film": "O at 2.08, 2.10, 2.15, 2.24 and 2.26 Å; nearest metal Zn at 2.96 Å", "moved_from_there_Å": 0.34, "s_electrons_gained_in_r²SCAN": 0.17, "initial-state_shift_in_r²SCAN_eV": 0.48, "of_which_the_change_from_the_perfect_film_eV": 0.35, "shift_with_the_hole_eV": {"r²SCAN": -0.08, "LAK": -0.07, "HSE06": -0.11}}, {"line": "Zn 2p of atom 40", "is": "a metal with a share of the trapped electrons", "neighbours": "O at 1.92, 2.00 and 2.16 Å; nearest metal In at 2.63 Å", "from_the_defect_Å": 1.57, "in_the_perfect_film": "O at 1.87, 1.95, 1.97 and 2.19 Å; nearest metal In at 2.86 Å", "moved_from_there_Å": 0.44, "s_electrons_gained_in_r²SCAN": 0.04, "initial-state_shift_in_r²SCAN_eV": 0.87, "of_which_the_change_from_the_perfect_film_eV": 0.73, "shift_with_the_hole_eV": {"r²SCAN": 0.23, "LAK": 0.14, "HSE06": 0.17}}], "other_atoms_within_4_Å": {"columns": "the atom (and its neighbours), its distance from the defect in Å, its initial-state shift in r²SCAN, and the change in that from the perfect film, in eV", "rows": ["In 5 (5 O and 1 H, was 5 O) 1.92 0.21 0.45", "O 156 (In3Zn, was In2Zn2) 2.01 0.07 -0.19", "O 105 (In2Zn2) 2.49 0.12 0.14", "In 32 (6 O) 2.50 -0.17 0.23", "In 9 (6 O) 2.51 -0.02 0.39", "O 159 (InZn3) 2.81 -0.22 -0.02", "O 80 (In3Zn) 2.87 -0.31 0.04", "O 114 (InZn3) 2.94 0.38 0.05", "O 76 (In3Zn) 2.99 0.33 -0.07", "In 11 (5 O) 3.12 0.19 0.04", "O 85 (In3Zn) 3.13 0.01 0.04", "Zn 69 (4 O) 3.19 -0.09 -0.07", "O 84 (In2Zn2) 3.20 0.20 -0.01", "Zn 42 (4 O) 3.26 -0.42 -0.01", "O 131 (InZn2) 3.26 -0.42 0.02", "Zn 39 (4 O) 3.28 0.19 -0.05", "Zn 58 (4 O) 3.29 -0.08 0.17", "O 72 (In2Zn2) 3.30 -0.09 0.12", "Zn 49 (4 O) 3.33 0.26 -0.03", "O 118 (InZn3) 3.37 0.39 0.12", "O 107 (In2Zn2) 3.44 -0.16 0.13", "O 122 (In4) 3.45 0.10 -0.28", "Zn 62 (5 O) 3.46 -0.38 0.04", "O 73 (In3Zn2, was In3) 3.49 -0.67 -0.21", "O 119 (In3Zn) 3.50 0.06 -0.15", "O 133 (In4) 3.51 -0.24 -0.06", "O 153 (In2Zn) 3.55 -0.27 0.08", "O 130 (In2Zn2) 3.62 -0.10 -0.03", "O 78 (In2Zn3, was In2Zn2) 3.62 -0.34 -0.14", "O 152 (In2Zn2) 3.72 0.50 0.03", "In 13 (6 O) 3.87 0.06 0.00", "In 3 (6 O) 3.88 -0.23 0.05"]}, "initial-state_shifts_in_r²SCAN_of_the_cell's_89_O": {"mean_change_from_the_perfect_film_of_the_21_within_4_Å_eV": -0.04, "greatest_eV": {"here": 0.56, "at_the_same_sites_in_the_perfect_film": 0.5}, "number_over_+0.8_eV": {"here": 0, "at_the_same_sites_in_the_perfect_film": 0}}, "rough_addition_to_the_shifts_beside_the_defect_if_it_were_alone,_with_no_background_or_free_carriers,_as_a_point_charge_in_the_film's_calculated_static_permittivity_eV": -0.18, "mean_seconds_for_one_hole_on_16_vCPUs,_with_the_last_two_starting_from_r²SCAN's_orbitals": {"the start in PBEsol": 238, "r²SCAN": 418, "LAK": 510, "HSE06": 2407}, "run_times": ["r²SCAN ground state, with core levels and field gradients, in VASP, 2 runs (162 atoms): 517 to 580 s each on 16 vCPUs (AMD EPYC, Intel Xeon).", "single points with a core hole in r²SCAN, then LAK, then HSE06, in VASP, 4 runs (162 atoms): 3,045 to 4,285 s each on 16 vCPUs (AMD EPYC, Intel Xeon).", "LAK ground state, with core levels and field gradients, in VASP (162 atoms): 803 s on 16 vCPUs (Intel Xeon).", "HSE06 ground state, with core levels and field gradients, in VASP (162 atoms): 2,623 s on 16 vCPUs (Intel Xeon)."]}